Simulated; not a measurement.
{"formula": "CuRuO4", "space_group": "Pnc2", "property": "altermagnetism and spin splitting", "method": {"name": "r²SCAN+U (U = 3 eV on Cu)", "program": "The DFT code and BoltzTraP2 26.3.1", "known_error": "Its classing of a given order agreed with a second analysis for all 137 antiferromagnets in our tests, and r²SCAN overstated the largest splitting by 40% in the one metal that we set against photoemission (Yang et al., arXiv:2405.12575)."}, "notes": ["Those differ slightly, which adds to the error of any difference between the runs, and can by itself fail a check.", "These values belong to the calculated collinear order, which may well not be the real one, and another order would have others.", "A mean splitting is over a k-mesh with points where symmetry allows no splitting, which in our tests made it typically 5% too low, and can hide most of a small one.", "The remaining notes are on the crystal's structure and ground state.", "r²SCAN+U can choose the wrong magnetic order, or give one to a crystal that really has none."], "caution": "The crystal's structure or ground state is in some doubt; see the notes after the results.", "values": {"is_altermagnet": true, "largest_spin_moment_within_a_sphere_μB": 0.84, "wave_type": "d", "mean_splitting_in_the_top_1_eV_of_filled_states_eV": 0.092, "mean_splitting_in_the_bottom_1_eV_of_empty_states_eV": 0.06, "largest_splitting_in_those_filled_states_eV": 0.481, "largest_spin_polarisation_of_a_current_percent": 48, "is_clearly_below_other_sorts_of_order": null, "best_other_order_less_best_altermagnet_meV_per_magnetic_atom": 13}, "structure": {"cell": {"a": 4.905, "b": 4.399, "c": 5.629}, "sites": [["Cu", "2a", 0, 0, 0], ["Ru", "2b", 0.5, 0, 0.3195], ["O", "4c", 0.188, 0.2254, 0.2755], ["O", "4c", 0.3348, 0.7446, 0.5492]], "relaxed_in": "r²SCAN+U (U = 3 eV on Cu)", "starting_structure": "a calculated one from the Alexandria database"}, "ground_state": {"method": "r²SCAN+U", "program": "dft", "energy_above_hull_meV_per_atom": 54, "magnetic_order": "antiferromagnetic"}, "notes_on_the_results": {"notes": ["In the calculated order, spins are parallel out to 3.04 Å, and opposed in all of the Cu–Ru pairs at 3.45 Å and in all of the Cu–Cu pairs at 3.57 Å. The real crystal's pattern can be another.", "It is an altermagnet, of d-wave type. No translation or inversion takes one spin's atoms to the other's, but a glide reflection does. So the two spins' bands are split, with a sign that changes across two surfaces through Γ. Of the orders that were searched, the best that isn't an altermagnet lies 16 meV per Cu or Ru atom higher. That compares the best order of each sort on the structure and k-points of the search's rougher runs, and so leaves out what each gains by relaxing. An order that alternates from cell to cell is no altermagnet. For each of the 7 distinct ways to double the cell, the one that is most like this order was also run, with no atom moved from this order's own relaxed structure. The lowest of those, which alternates across the (001) planes, lies 13 meV per Cu or Ru atom higher. The energy that is given for the best other order counts the lowest of the doubled cells too.", "The splittings leave out spin–orbit coupling, and are between each band and the same band of the other spin at its k-point. The largest splitting found in the top 1 eV of the filled states is 0.48 eV, between −0.52 and −0.03 eV from the Fermi level, at a point near k = (0.37, 0.17, 0.44). Bands are paired in order of energy, which understates a splitting where they cross. By BoltzTraP2, at 300 K and with one relaxation time for both spins, a current is polarised by up to 48%, one way roughly along [3 2 0] and the other way roughly along [3 −2 0]. Here k is in the reciprocal axes of the conventional cell.", "The remaining notes are on the crystal's structure and ground state.", "The crystal comes out as a metal with its U, which suits insulators: a U favours moments, and an order of charges or orbitals that would open a gap can be missed.", "The ground state leaves out spin–orbit coupling, which is strong on Ru, and can change or remove the moments, and with them the order and any gap."]}, "run_times": {"this_property": ["BoltzTraP2, band interpolation and Boltzmann transport for one spin (12 atoms, 4 bands, 490 irreducible k-points): 3 s on 16 vCPUs (AMD EPYC).", "r²SCAN+U single point, 12 runs (spin-polarised): from 23 s (12 atoms, 384 k-points) to 64 s (24 atoms, 192 k-points) on 16 vCPUs (AMD EPYC), summing to 7.9 min.", "r²SCAN+U single point, 2 runs (24 atoms, 192 k-points, spin-polarised): 7.0 to 7.1 min each on 16 vCPUs (AMD EPYC).", "Together these used 5.9 vCPU-hours."]}}